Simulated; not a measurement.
{"formula": "Li3NdTm2Se6", "space_group": "C2/m", "property": "effective masses", "method": {"name": "r²SCAN without spin–orbit coupling or phonons, as the bare bands' conductivity masses, averaged over each edge's carriers at 300 K", "program": "Our DFT code and BoltzTraP2 26.3.1", "known_error": "We have no test with 4f electrons in the core, and in our tests against HSE06 with spin–orbit coupling, r²SCAN's mean masses were 8% off for the electrons of 12 semiconductors and 13% off for the holes of nine, which were mostly too light."}, "notes": ["A carrier's mass is the harmonic mean over directions.", "The distance to the next band is the least at one k-point, among the states within 0.1 eV of the edge.", "Real 4f levels, which are left out, can lie within the gap, and then take the place of a band edge.", "Coordinates of k are in the reciprocal axes of the conventional cell.", "The remaining notes are on the crystal's structure and ground state.", "Nd and Tm are calculated as trivalent, with their 4f electrons held in the core, so those moments and levels are left out. Their PAW files are pslibrary's, regenerated with an added f projector that was set by agreement with VASP.", "Tm's empty 4f level may really lie below the conduction band, and narrow the gap.", "The gap in r²SCAN is typically 20 to 30% too narrow, by our tests."], "values": {"electron_mass_mₑ": 0.45, "electron_masses_by_direction_mₑ": {"along a": 0.42, "along b": 0.42, "normal to the ab plane": 0.55}, "electron_density_of_states_mass_mₑ": 1.2, "effective_density_of_conduction_states_at_300_K_per_cm3": 3.2e+19, "conduction_bottom_at": "zone-boundary point k = (0, 1, 0)", "distance_to_the_next_conduction_band_eV": 0.43, "hole_mass_mₑ": 0.77, "hole_masses_by_direction_mₑ": {"normal to the ab plane": 0.35, "along a": 1.9, "along b": 1.9}, "hole_density_of_states_mass_mₑ": 2.1, "effective_density_of_valence_states_at_300_K_per_cm3": 7.7e+19, "valence_top_at": "Γ", "distance_to_the_next_valence_band_eV": 0.03}, "structure": {"cell": {"a": 7.048, "b": 12.215, "c": 6.903, "beta": 109.85}, "sites": [["Li", "2a", 0, 0, 0], ["Li", "4g", 0, 0.3306, 0], ["Nd", "2d", 0, 0.5, 0.5], ["Tm", "4h", 0, 0.1666, 0.5], ["Se", "4i", 0.2385, 0, 0.7527], ["Se", "8j", 0.2439, 0.1727, 0.2493]], "relaxed_in": "r²SCAN", "starting_structure": "a calculated one from the Alexandria database"}, "ground_state": {"method": "r²SCAN", "program": "our DFT code", "energy_above_hull_meV_per_atom": 5, "magnetic_order_without_4f_moments": "none"}, "run_times": {"this_property": ["Our DFT code, r²SCAN single point with band energies, 6 runs (12 atoms, 36 k-points): from 8 s (bands at 295 k-points) to 18 s (bands at 320 k-points) on 16 vCPUs, summing to 68 s.", "Our DFT code, r²SCAN single point with band energies (12 atoms, 36 k-points, bands at 1 k-point): 5 s on 4 vCPUs (AMD EPYC).", "BoltzTraP2, band interpolation and Boltzmann transport (12 atoms, 5 bands, 713 irreducible k-points): 26 s on 4 vCPUs (Intel Xeon).", "Together these used 20 vCPU-minutes."]}}